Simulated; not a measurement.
{"formula": "CdC10N2H8Br2", "space_group": "Cmmm", "property": "refractive index and optical absorption", "method": {"name": "r²SCAN+rVV10 by independent particles, moved to HSE06's gap, without excitons, local fields, phonons or spin–orbit coupling", "program": "dft", "known_error": "In our tests on 54 crystals with direct gaps over 1.2 eV, it missed the refractive index measured below the gap by 3% on average, while Abbe numbers were about a quarter too high, and absorption near the edge was often only half the measured."}, "notes": ["Local fields would lower the index and the absorption most for light polarised perpendicular to its layers. In our tests on four layered semiconductors, that index less the one within the layers was 0.2 to 0.6 too high, so a large birefringence may be half the real one, and a small one many times too small or of the wrong sign.", "The onsets share the error of HSE06's gap. In our tests on 150 semiconductors to which it gave 1 to 4 eV, HSE06 missed the measured gap by 0.3 eV on average, and was up to about 1 eV too narrow in ionic ones.", "Coordinates of k are in the reciprocal axes of the conventional cell.", "The remaining notes are on the crystal's structure and ground state.", "The gap in r²SCAN+rVV10 is typically 20 to 30% too narrow, by our tests."], "values": {"refractive_index_at_long_wavelengths": 1.86, "electronic_permittivity": 3.47, "refractive_index_at_589_nm": 1.92, "refractive_index_at_589_nm_by_polarisation": {"along a": 2.08, "along b": 2.0, "along c": 1.67}, "birefringence_at_long_wavelengths": 0.345, "birefringence_at_589_nm": 0.407, "abbe_number": 18, "onset_of_direct_absorption_at_1_per_μm_eV": 3.49, "onset_above_band_gap_eV": 0.45, "onset_of_direct_absorption_at_10_per_μm_eV": 4.57, "direct_absorption_at_589_nm_per_μm": 0, "efficiency_of_an_ideal_solar_cell_0.5_μm_thick_by_direct_absorption_percent": 1.1}, "structure": {"cell": {"a": 11.742, "b": 12.521, "c": 3.831}, "sites": [["N", "4g", 0.1985, 0, 0], ["H", "8p", 0.084, 0.3275, 0], ["H", "8p", 0.2064, 0.1639, 0], ["Cd", "2a", 0, 0, 0], ["C", "4g", 0.4371, 0, 0], ["C", "8p", 0.1252, 0.4048, 0], ["C", "8p", 0.2429, 0.4085, 0], ["Br", "4j", 0, 0.1617, 0.5]], "relaxed_in": "r²SCAN+rVV10", "starting_structure": "a measured one from the Crystallography Open Database"}, "ground_state": {"method": "r²SCAN+rVV10", "program": "dft", "energy_above_hull_meV_per_atom": 193, "magnetic_order": "none"}, "notes_on_the_results": {"notes": ["Every transition is moved up by 0.78 eV, which makes the least direct gap 3.48 eV, as in HSE06. The band gap in HSE06 is 3.04 eV, and without phonons nothing is absorbed between the two.", "The transition across r²SCAN+rVV10's least direct gap, at the zone-boundary point k = (0, 0, 0.5), is weak: its Kane energy 2|p|²/m is 0.18 eV, as a mean over polarisations (0.00 along a, 0.55 along b and 0.00 along c). The first transition at that point whose mean Kane energy is 1 eV or more lies 1.28 eV higher.", "Some polarisation reaches 1 per μm at 3.48 eV, and at 3.91 eV all of them do, a spread of 0.43 eV. By axis, it is first reached at 3.70 eV along a, 3.48 eV along b and 3.91 eV along c.", "Up to 10 eV, the mean ε₂, smoothed, has 5 peaks, of which the lowest in energy and the most prominent are 0.45 at 3.9 eV, 6.3 at 4.8 eV, 4.7 at 6.8 eV and 4.2 at 8.0 eV.", "Sunlight (AM1.5G) offers 1.7 mA/cm² above the band gap of 3.04 eV, of which a film 500 nm thick on a mirror, with no reflection at its front, absorbs 0.4 by direct transitions. With only the radiative loss of a perfect absorber with that gap, a film's efficiency would be 1.1%. With so indirect a gap a real film also absorbs with a phonon's help, as silicon does, and could be far more efficient."]}, "run_times": {"this_property": ["HSE06 single point with band energies (23 atoms, 32 k-points, bands at 3 k-points): 15 s on 16 vCPUs (AMD EPYC).", "r²SCAN+rVV10 single point with independent-particle optics, 2 runs (23 atoms, 64 k-points): 19 s (1 k-point for the optics, 35 empty bands) and 2.2 min (64 empty bands) on 4 vCPUs (AMD EPYC).", "Together these used 14 vCPU-minutes."]}}